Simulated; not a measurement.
{"formula": "VSb2O5", "space_group": "Pnma", "property": "surface energy and band edges", "of": {"face": "(0 0 1)", "termination": "half a plane of O, with half a plane of Sb at 1.16 Å, half a plane of V at 1.59 Å, half a plane of O at 1.79 Å, half a plane of O at 2.22 Å, O at 2.44 Å, half a plane of O at 2.66 Å, half a plane of V at 2.85 Å, half a plane of Sb at 3.29 Å, 2 Sb at 3.60 Å, V at 4.03 Å, 2 O at 4.23 Å, half a plane of O at 4.45 Å and 4 O at 4.66 Å beneath it as cut"}, "method": {"name": "r²SCAN+U (U = 1 eV on V) on a slab", "program": "dft", "known_error": "Magnets with a gap are untested, and on ten faces of other crystals ionisation energies were on average 0.8 eV too low in r²SCAN and 0.4 eV off in HSE06, and up to 1.7 and 1.1 too low. No slab in those tests had a U."}, "notes": ["The slab was started in the crystal's magnetic order, and no other was tried at the face.", "The moments are sizes, for each element's outermost atoms, however deep those lie. Each is within a sphere whose radius is about 0.4 of its atom's shortest bond, so a change in that bond at the face changes the value by that alone.", "The cut isn't flat, but goes round some atoms.", "The cut breaks 4.0 Sb–O (2.57 Å) bonds per nm², for the two new faces together.", "In the slab's middle, the orbitals that have a U started from the crystal's own filling. Near its faces they went on from a thinner slab's, which had started from that too. The free atoms were slightly shaken. The outer ions' other fillings weren't searched, and one may lie lower.", "The slab is bare and stoichiometric. A learned potential (PET-OMat) chose its cut and starting positions, from which r²SCAN+U relaxed it, with its middle held. A reconstruction may have been missed.", "The values leave out spin–orbit coupling.", "The remaining notes are on the crystal's structure and ground state.", "r²SCAN+U can choose the wrong magnetic order, or give one to a crystal that really has none.", "A U can give moments to a compound with one d electron that really has none, as it does the metal SrVO₃, and VO₂, whose ions really pair."], "caution": "Some of these results are doubtful; see the notes after them.", "values": {"surface_energy_J_per_m2": 0.13, "ionisation_energy_eV": 5.47, "electron_affinity_eV": 3.09, "gap_at_face_eV": 2.38, "tensile_surface_stress_averaged_over_directions_N_per_m": 0.1, "outer_atoms_move_out_from_slab_middle_A": {"O": -0.07}, "moment_within_spheres_of_topmost_atoms_μB": {"V": 0.69}, "their_moment_within_spheres_in_the_crystal_μB": {"V": 0.69}}, "structure": {"cell": {"a": 5.511, "b": 17.935, "c": 4.875}, "sites": [["V", "4c", 0.1723, 0.25, 0.1208], ["Sb", "8d", 0.1777, 0.5891, 0.9678], ["O", "4c", 0.1586, 0.25, 0.7936], ["O", "8d", 0.0763, 0.6787, 0.7426], ["O", "8d", 0.1342, 0.0439, 0.1604]], "relaxed_in": "r²SCAN+U (U = 1 eV on V)", "starting_structure": "a measured one from the Crystallography Open Database", "slab": {"atoms": 320, "thickness_A": 24.4, "surface_cell": {"a": 5.51, "b": 35.87, "gamma": 90.0}}}, "ground_state": {"method": "r²SCAN+U", "program": "dft", "energy_above_hull_meV_per_atom": 15, "magnetic_order": "antiferromagnetic"}, "notes_on_the_results": {"notes": ["The face is weakly bound and r²SCAN+U lacks long-range dispersion forces, so its surface energy may be too low.", "HSE06 wasn't run on this slab, and so gives no band edges, but it gives the crystal a gap of 3.62 eV."]}, "run_times": {"this_property": ["The learned potential PET-OMat, first guess at the structure, which DFT may not use (64 atoms): 14 s on 4 vCPUs (AMD EPYC).", "The learned potential PET-OMat, screening and relaxations of candidate slabs, 5 runs: from 8 s (at most 96 atoms) to 16 min (at most 200 atoms, 10 faces) on 16 vCPUs (Intel Xeon), summing to 27 min.", "r²SCAN+U relaxation in a fixed cell, 8 runs (spin-polarised): from 1.8 min (64 atoms, 6 k-points, cell with vacuum, 7 steps) to 12 min (192 atoms, 3 k-points, cell with vacuum, 8 steps) on 16 vCPUs (AMD EPYC), summing to 39 min.", "r²SCAN+U relaxation in a fixed cell (320 atoms, 3 k-points, spin-polarised, cell with vacuum, 6 steps): 17 min on 32 vCPUs (AMD EPYC).", "r²SCAN+U single point, 10 runs (spin-polarised): from 26 s (64 atoms, 20 k-points) to 8.2 min (192 atoms, 8 k-points, cell with vacuum) on 16 vCPUs (AMD EPYC), summing to 28 min.", "r²SCAN+U single point (320 atoms, 4 k-points, spin-polarised, cell with vacuum): 9.8 min on 32 vCPUs (AMD EPYC).", "r²SCAN+U single point with band energies, 3 runs (spin-polarised): from 24 s (64 atoms, 12 k-points, bands at 1 k-point) to 23 min (192 atoms, 8 k-points, bands at 14 k-points, cell with vacuum) on 16 vCPUs (AMD EPYC), summing to 32 min.", "r²SCAN+U single point with band energies (320 atoms, 4 k-points, bands at 14 k-points, spin-polarised, cell with vacuum): 37 min on 32 vCPUs (AMD EPYC).", "HSE06 single point with band energies (64 atoms, 9 k-points, bands at 3 k-points, spin-polarised): 2.3 min on 32 vCPUs (AMD EPYC).", "HSE06 single point (128 atoms, 3 k-points, spin-polarised, cell with vacuum): 6.1 h on 32 vCPUs (Intel Xeon).", "HSE06 single point, unfinished (64 atoms, 6 k-points, spin-polarised, cell with vacuum): 20 h on 16 vCPUs (AMD EPYC).", "Together these used 584 vCPU-hours.", "These runs were for 3 cuts of its faces together."]}}